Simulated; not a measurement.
{"formula": "Np2ZrS6", "space_group": "C2/m", "property": "band gap", "method": {"name": "HSE06, without phonons or spin–orbit coupling", "program": "dft", "known_error": "We have no test on such magnets, and in our tests on four magnetic dioxides of actinides HSE06 missed the measured gap by 0.3 eV on average."}, "notes": ["Whether the gap is direct is judged in the zone of the magnetic cell, which is twice as large as the crystal's primitive cell and folds its bands.", "Spin–orbit coupling, which is left out, splits a partly filled f shell, and may change this gap markedly.", "The remaining notes are on the crystal's structure and ground state.", "A partly filled 5f shell has several states in r²SCAN, and a calculation can end in one that is up to 0.1 eV per atom above the lowest, with another gap and another ranking of the magnetic orders.", "The ground state's moments on neptunium are the spins alone, without the orbital moments that spin–orbit coupling brings. The real moments on neptunium, and their order, may be quite different, or they may vanish.", "r²SCAN puts the filled 5f levels of neptunium too high and the empty ones too low, so the real gap may be much wider than r²SCAN's.", "r²SCAN+rVV10 can choose the wrong magnetic order, or give one to a crystal that really has none."], "caution": "The crystal's structure or ground state is in some doubt; see the notes after the results.", "structure": {"cell": {"a": 15.441, "b": 3.957, "c": 7.005, "beta": 90.8}, "sites": [["Np", "4i", 0.3108, 0, 0.7289], ["Zr", "2a", 0, 0, 0], ["S", "4i", 0.1653, 0, -0.0023], ["S", "4i", 0.1616, 0, 0.5177], ["S", "4i", 0.4867, 0, 0.7603]], "relaxed_in": "r²SCAN+rVV10", "starting_structure": "a calculated one from the Alexandria database"}, "values": {"band_gap_eV": 1.83, "gap_type": "indirect", "least_direct_gap_eV": 1.9, "band_gap_with_spin_orbit_eV": null}, "ground_state": {"method": "r²SCAN+rVV10", "program": "dft", "energy_above_hull_meV_per_atom": 88, "band_gap_eV": 0.99, "band_gap_with_spin_orbit_eV": 0.94, "magnetic_order": "antiferromagnetic", "kind_of_order_is_decided_in_this_method": false}, "notes_on_the_results": {"notes": ["HSE06 with spin–orbit coupling isn't set up here for magnets. The change that the coupling makes in r²SCAN+rVV10 would leave a gap of 1.77 eV, but what it does to this partly filled shell there needn't hold in HSE06.", "The remaining notes are on the crystal's structure and ground state.", "The crystal's relaxation moved far from the starting structure.", "The crystal's strongest bonds, judged by their lengths, formed layers before its relaxation, and now form a three-dimensional network.", "The magnetic order is undecided, since the lowest states are too close to rank with confidence.", "The gap depends on the order: in r²SCAN+rVV10 and on the same k-points, another state, with a net moment of 6.0 μB per formula unit, has a gap that is 0.16 eV narrower."]}, "run_times": {"this_property": ["HSE06 single point with band energies, 2 runs (18 atoms, 20 k-points, bands at 6 k-points, spin-polarised): 12 to 15 min each on 16 vCPUs (Intel Xeon).", "PBEsol+U single point, 2 runs (18 atoms, 12 k-points, spin-polarised): 19 s to 2.5 min each on 4 vCPUs (Intel Xeon).", "PBEsol+U search for the lowest filling of the orbitals (18 atoms, 12 k-points, spin-polarised, light settings): 84 s on 4 vCPUs (Intel Xeon).", "Together these used 7.3 vCPU-hours."]}}